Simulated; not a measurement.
{"formula": "YAu2Cd", "space_group": "Fm-3m", "property": "relaxed structure and formation energy", "method": {"name": "r²SCAN", "program": "dft", "known_error": "On alloys and other crystals with few anions or none in our tests, it missed measured formation enthalpies by 0.05 eV per atom and volumes by 1.5% on average. Its competing phases and elements may have used any of our builds. Put on one zero, their energies agreed within 0.13 meV per atom in nine of ten, but about one magnetic run in fifty ended in another state."}, "notes": ["A learned potential took the relaxation's first steps, and DFT finished it. No distortion of lower symmetry was looked for, except any that an order of spins or orbitals brings, so the crystal may be unstable against one.", "The values with spin–orbit coupling rest on a further run, with no atom moved. All the others leave it out.", "The hull is built from a list of measured and predicted phases of these elements, in the same method. Most of those were relaxed by a learned potential and then loosely by DFT, which in a few left the potential's cell as it was.", "In our tests the cohesive energies of 22 transition metals missed by 0.4 eV per atom on average, and a compound carries its elements' errors in proportion.", "The states at the Fermi level are averaged over about 0.1 eV.", "The formation energy is relative to hcp Y (ferromagnetic in r²SCAN, unlike the real metal; the moments lower that metal by about 40 meV per Y atom), fcc Au and hcp Cd.", "Our list of phases has no other structure of this formula, so none was compared.", "The relaxed crystal is itself among the listed phases, one from the Materials Project."], "structure": {"cell": {"a": 6.927}, "sites": [["Y", "4a", 0, 0, 0], ["Au", "8c", 0.25, 0.25, 0.25], ["Cd", "4b", 0.5, 0.5, 0.5]], "relaxed_in": "r²SCAN", "before_relaxation": {"source": "a calculated one from the Materials Project", "space_group": "Fm-3m", "cell": {"a": 6.929}, "sites": [["Y", "4a", 0, 0, 0], ["Au", "8c", 0.25, 0.25, 0.25], ["Cd", "4b", 0.5, 0.5, 0.5]]}}, "values": {"formation_energy_eV_per_atom": -0.719, "energy_above_hull_meV_per_atom": 0, "cohesive_energy_eV_per_atom": 3.73, "band_gap_eV": 0.0, "states_at_fermi_level_per_eV_per_atom": 0.48, "unenhanced_sommerfeld_coefficient_mJ_per_K2_per_mol_of_atoms": 1.14, "density_g_per_cm3": 11.89, "volume_Å3_per_atom": 20.78, "magnetic_order": "none", "formation_energy_with_spin_orbit_eV_per_atom": -0.727, "band_gap_with_spin_orbit_eV": 0.0, "states_at_fermi_level_with_spin_orbit_per_eV_per_atom": 0.46, "dimensions_of_bonding": 3, "is_polar": false, "nearest_neighbours_Å": {"Au–Cd": 3.0, "Y–Au": 3.0}, "neighbours": {"Y": "8 Au at 3.00 Å and 6 Cd at 3.46 Å", "Au": "4 Cd at 3.00 Å, 4 Y at 3.00 Å and 6 Au at 3.46 Å", "Cd": "8 Au at 3.00 Å and 6 Y at 3.46 Å"}, "lowest_mixture_of_other_formulas": [{"formula": "YAu2", "space_group": "I4/mmm", "share_of_atoms": 0.562, "formation_energy_eV_per_atom": -0.919, "structure_is_from": "the Materials Project"}, {"formula": "AuCd3", "space_group": "P6_3cm", "share_of_atoms": 0.25, "formation_energy_eV_per_atom": -0.168, "structure_is_from": "the Materials Project"}, {"formula": "YAuCd", "space_group": "P-62m", "share_of_atoms": 0.188, "formation_energy_eV_per_atom": -0.734, "structure_is_from": "the Materials Project"}], "energy_above_that_mixture_meV_per_atom": -22}, "notes_on_the_results": {"notes": ["No lower state came from starting with parallel or opposed spins."]}, "run_times": {"relaxation_and_ground_state": ["The learned potential PET-MAD, first guess at the structure, which DFT may not use (4 atoms): 11 s on 4 vCPUs (AMD EPYC).", "r²SCAN single point, 9 runs: from 5 s (4 atoms, 7×7×7 k-mesh, light settings) to 19 s (8 atoms, 256 k-points, spin-polarised, light settings) on 4 vCPUs (Intel Xeon), summing to 77 s.", "r²SCAN relaxation, 2 runs (4 atoms, 4 steps): 8 s (432 k-points) and 18 s (14×14×14 k-mesh) on 4 vCPUs (Intel Xeon).", "r²SCAN single point with band energies (4 atoms, 8×8×8 k-mesh, bands at 108 k-points): 10 s on 4 vCPUs (Intel Xeon).", "r²SCAN single point with density of states (4 atoms, 12×12×12 k-mesh): 12 s on 4 vCPUs (Intel Xeon).", "r²SCAN+SOC single point with density of states (4 atoms, 12×12×12 k-mesh): 13 s on 16 vCPUs (Intel Xeon).", "Together these used 13 vCPU-minutes."]}}